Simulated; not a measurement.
{"formula": "La2Pd3AuSn2", "space_group": "P3m1", "property": "optical response and colour of a metal", "method": {"name": "r²SCAN", "program": "dft", "known_error": "In our tests on 21 metals, its reflectance near 633 nm missed the measured one by 4 percentage points in the median, but by 19 to 28 in copper, TiN and AuAl₂, and in an earlier test by 38 in VN."}, "notes": ["The spectrum is that of independent particles, without local fields or spin–orbit coupling. The free electrons' damping isn't calculated, but taken as 0.1 eV. The transitions between bands are smeared by 0.1 eV, and their lifetimes, which would smooth peaks and dips, are left out.", "A reflectance is a flat surface's at normal incidence, and the colour is that of its mirror reflection in daylight. They and ε are means over polarisations. The film is free-standing and has that mean ε, and the sunlight is AM1.5G. The sphere is far smaller than the wavelength, and a value for a range is a mean over photon energy. The dip is the lowest clear local minimum from 390 to 750 nm, and its place is only rough.", "r²SCAN misplaces the f levels of La, so the transitions from or to them are unreliable.", "The lowest plasmon is taken as the first energy at which ε₁ rises through zero with an ε₂ under 2, or under 5 if that zero is sharp. The strongest peak of energy loss can lie far higher. Over 8 eV ε₁ often grazes zero, so the plasmon can be many eV wide, and another zero could have counted. Its energy hasn't been tested against measurement."], "values": {"unscreened_plasma_energy_of_free_electrons_eV": 4.08, "least_unscreened_plasma_energy_over_polarisations_eV": 2.81, "polarisation_of_plasmon_and_onset": "across c", "lowest_plasmon_eV": 12.18, "interband_onset_eV": null, "reflectance_percent": {"450 nm": 35, "550 nm": 38, "633 nm": 36, "650 nm": 38}, "permittivity_at_633_nm": {"ε1": 0.83, "ε2": 8.8}, "dip_in_reflectance": {"wavelength_nm": 460, "reflectance_percent": 35}, "interband_ε2": {"0.5 eV": 74, "0.75 eV": 40, "1 eV": 21, "1.25 eV": 11, "1.5 eV": 7.9, "2 eV": 8.6, "3 eV": 10, "5 eV": 9.1}, "colour_CIELAB": {"L*": 68, "a*": -2, "b*": 1, "C*": 2}, "sunlight_absorbed_by_an_opaque_piece_percent": 44, "daylight_through_a_10_nm_film_percent": 43, "width_of_hyperbolic_range_eV": 0.0, "absorption_of_a_small_sphere_in_water_um2_per_um3": {"400 to 700 nm": 20, "700 to 1350 nm": 9.8}, "mean_interband_ε2_from_800_to_2500_nm": 26}, "structure": {"cell": {"a": 4.704, "c": 9.442}, "sites": [["La", "1a", 0, 0, 0], ["La", "1b", "1/3", "2/3", 0.4977], ["Pd", "1a", 0, 0, 0.3142], ["Pd", "1a", 0, 0, 0.6719], ["Pd", "1b", "1/3", "2/3", 0.1729], ["Au", "1b", "1/3", "2/3", 0.843], ["Sn", "1c", "2/3", "1/3", 0.255], ["Sn", "1c", "2/3", "1/3", 0.7223]], "relaxed_in": "r²SCAN", "starting_structure": "a calculated one from the Open Quantum Materials Database"}, "ground_state": {"method": "r²SCAN", "program": "dft", "energy_above_hull_meV_per_atom": 44, "magnetic_order": "none"}, "notes_on_the_results": {"notes": ["The free electrons' plasma energy is 4.08 eV (4.6 across c and 2.8 along c). The plasmon is given for light polarised across c, where the crystal conducts best. That polarisation's ε₁ first rises through zero at 1.92 eV, but with an ε₂ of 5.7 that is too damped to count as a plasmon. The lowest zero that is sharp, or has little loss, is the plasmon at 12.18 eV.", "Up to 8 eV, the mean ε₂ of the transitions between bands has a local peak of 10 at 3.1 eV. For light polarised across c, the ε₂ of the transitions between bands is already over 1 at 0.3 eV, the lowest energy that is looked at, so no onset is given. A clear window, in which it stays under 1 just above the plasmon, is looked for only where the plasmon lies under 5 eV.", "At 633 nm, by axis, ε is 0.82 + 6.0i across c and 0.84 + 14i along c. Depending on the polarisation, it reflects 31% across c and 47% along c, a contrast of 16 points.", "Between 0.5 and 5 eV, a small sphere of it in water absorbs with its most prominent peak at 1.81 eV, where its cross-section for each volume is 26 μm² per μm³ and ε is −2.7 + 5.7i for the polarisation that absorbs most. By 5 eV that cross-section has risen further, to 50. The sphere's plasmon needs ε₁ near −3.5 and a small ε₂.", "From 5.01 eV to 5.52 eV, ε₁ is negative for one polarisation and positive for another, and that is the widest of several such stretches. But to count as hyperbolic it has to be larger in size than ε₂ in both, and no such range is 0.05 eV wide. Within that stretch it comes nearest at 5.20 eV, where ε is −1.0 + 9.4i across c and 0.85 + 7.6i along c."]}, "run_times": {"this_property": ["r²SCAN single point with independent-particle optics (8 atoms, 405 k-points, 154 bands, k·p interpolation between the k-points): 2.5 min on 4 vCPUs (AMD EPYC)."]}}